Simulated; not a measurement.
{"formula": "Sr2Pd4Ge3P", "space_group": "P-4m2", "property": "plasma frequency and Fermi velocity", "method": {"name": "r²SCAN", "program": "The DFT code and BoltzTraP2 26.3.1", "known_error": "In our tests on 28 metals, its plasma frequencies missed the measured ones by 13% in the median and were mostly too high, most of all in the magnets Fe and FeSn, at 1.7 and 2.6 times the measured."}, "notes": ["BoltzTraP2 interpolated the bands from 660 irreducible k-points. The sums over the Fermi surface are at 300 K, without spin–orbit coupling. The plasma frequency is Drude's, unscreened. All electrons are taken to have one mean free path λ, which isn't calculated. Correlations that make electrons heavier are left out."], "structure": {"cell": {"a": 4.432, "c": 9.934}, "sites": [["Sr", "2g", 0, 0.5, 0.2587], ["Pd", "1a", 0, 0, 0], ["Pd", "1b", 0.5, 0.5, 0], ["Pd", "2g", 0, 0.5, 0.6186], ["Ge", "1c", 0.5, 0.5, 0.5], ["Ge", "2g", 0, 0.5, 0.8773], ["P", "1d", 0, 0, 0.5]], "relaxed_in": "r²SCAN", "starting_structure": "a calculated one from the Alexandria database"}, "values": {"plasma_frequency_eV": 4.46, "rms_fermi_velocity_1e5_m_per_s": 6.0, "resistivity_times_mean_free_path_1e-16_ohm_m2": 15.4, "lowest_plasma_frequency_eV": 2.58, "highest_plasma_frequency_eV": 5.15, "resistivity_times_mean_free_path_along_best_axis_1e-16_ohm_m2": 11.3, "resistivity_times_mean_free_path_along_worst_axis_1e-16_ohm_m2": 57.5}, "ground_state": {"method": "r²SCAN", "program": "dft", "energy_above_hull_meV_per_atom": 50, "magnetic_order": "none"}, "notes_on_the_results": {"notes": ["The plasma frequency is 5.15 eV in the ab plane and 2.58 along c, with a root mean square of 4.46. On their own k-mesh, these sums have 0.41 states per eV and atom at the Fermi level.", "The resistivity times λ is 11.3 × 10⁻¹⁶ Ω m² in the ab plane and 57.5 along c, with a harmonic mean of 15.4."]}, "run_times": {"this_property": ["r²SCAN single point with band energies (10 atoms, 256 k-points, bands at 50 k-points): 17 s on 4 vCPUs (AMD EPYC).", "r²SCAN single point with band energies, 6 runs (10 atoms, 256 k-points): from 13 s (bands at 126 k-points) to 38 s (bands at 320 k-points) on 16 vCPUs (AMD EPYC), summing to 2.7 min.", "BoltzTraP2, band interpolation and Boltzmann transport, 4 runs (10 atoms, 7 bands): from 7 s (50 irreducible k-points) to 10 s (270 irreducible k-points) on 4 vCPUs (AMD EPYC), summing to 34 s.", "Together these used 47 vCPU-minutes."]}}